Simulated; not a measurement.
{"formula": "Nb2MnSi2", "space_group": "C2/m", "property": "magnetic moments under pressure", "method": {"name": "r²SCAN, from cells of slightly less and more volume with the shape and atoms relaxed, at 0 K", "program": "dft", "known_error": "In our tests of r²SCAN on three strongly magnetic metals, the net moment's fall with pressure was within 12% of the measured one in two of them, but three times too small in YFe₂, and in 29 crystals whose d ln m/d ln V was 1 or more, another meta-GGA found no magnetic order in half, and typically differed by a factor of two in the rest."}, "notes": ["The remaining notes are on the crystal's structure and ground state.", "r²SCAN can give a metal moments that are too large, or that the real one lacks, and can choose the wrong order."], "structure": {"cell": {"a": 10.101, "b": 3.593, "c": 9.245, "beta": 118.72}, "sites": [["Nb", "4i", 0.0179, 0, 0.1837], ["Nb", "4i", 0.1892, 0, 0.6087], ["Mn", "4i", 0.2881, 0, 0.1339], ["Si", "4i", 0.3687, 0, 0.9354], ["Si", "4i", 0.4752, 0, 0.613]], "relaxed_in": "r²SCAN", "starting_structure": "a calculated one from the Alexandria database"}, "values": {"log_moment_slope_with_log_volume": 2.24, "hydrostatic_bulk_modulus_GPa": 181}, "ground_state": {"method": "r²SCAN", "program": "dft", "energy_above_hull_meV_per_atom": 73, "magnetic_order": "antiferromagnetic"}, "notes_on_the_results": {"notes": ["With 2% less and more volume (steps of 0.02 in ln V), and the shape and atoms relaxed, in the same magnetic order, the pressure changes by +3.80 and −3.44 GPa, which is a bulk modulus of 181 GPa. Each 1% of volume changes a by 0.36%, b by 0.32% and c by 0.33%, and the angles too.", "The integral of the spin density's size, which is 0.61 μB per atom, changes by −4.37% when squeezed and by +4.58% when stretched, so d ln m/d ln V is 2.24."]}, "run_times": {"this_property": ["r²SCAN relaxation in a fixed cell, 7 runs (20 atoms, 320 k-points, spin-polarised): from 30 s to 1.8 min (both of those: 3 steps) on 16 vCPUs, summing to 7.0 min."]}}